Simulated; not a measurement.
{"formula": "K2Li2SiO4", "space_group": "P-1", "property": "spin–orbit splittings at the band edges", "method": {"name": "r²SCAN with spin–orbit coupling", "program": "dft", "known_error": "In our tests on 11 semiconductors with no atom heavier than tellurium, r²SCAN's split-off energies were typically 5% under the measured ones (in Carrier and Wei, arXiv:cond-mat/0403409), while its gaps are usually too narrow, and its spin splittings have had only one test against measurement (Sakano et al., arXiv:1205.3005)."}, "notes": ["The bands, and so the gap, were made self-consistent with spin–orbit coupling, with no atom moved.", "The crystal has an inversion, which with time reversal keeps every level twofold, so no band's spins are split.", "Coordinates of k are in the reciprocal axes of the conventional cell.", "The remaining notes are on the crystal's structure and ground state.", "The gap in r²SCAN is typically 20 to 30% too narrow, by our tests."], "structure": {"cell": {"a": 5.371, "b": 5.559, "c": 8.338, "alpha": 83.03, "beta": 73.35, "gamma": 83.74}, "sites": [["K", "2i", 0.023, 0.1508, 0.2596], ["K", "2i", 0.2884, 0.7267, 0.0243], ["Li", "2i", 0.1962, 0.5955, 0.419], ["Li", "2i", 0.4254, 0.1873, 0.4378], ["Si", "2i", 0.351, 0.3104, 0.7312], ["O", "2i", 0.1337, 0.3587, 0.622], ["O", "2i", 0.2267, 0.1999, 0.9222], ["O", "2i", 0.4092, 0.8709, 0.3784], ["O", "2i", 0.4904, 0.5602, 0.729]], "relaxed_in": "r²SCAN", "starting_structure": "a guess, made by putting other elements into another crystal's structure, and relaxing or resizing it with learned potentials"}, "values": {"r²SCAN_gap_without_the_coupling_eV": 4.92, "r²SCAN_gap_with_the_coupling_eV": 4.92, "valence_top_at": "zone-boundary point k = (0, 0.5, 0)", "conduction_bottom_at": "Γ", "valence_spin_splitting_meV": 0, "valence_spin_splitting_coefficient_α_eV_Å": 0, "conduction_spin_splitting_meV": 0, "conduction_spin_splitting_coefficient_α_eV_Å": 0}, "ground_state": {"method": "r²SCAN", "program": "dft", "energy_above_hull_meV_per_atom": 0, "magnetic_order": "none"}, "notes_on_the_results": {"notes": ["Without the coupling, neither edge is a threefold level that lies clear of the other bands, so no split-off energy is given."]}, "run_times": {"this_property": ["r²SCAN+SOC single point with band energies (18 atoms, 40 k-points, with a search for the band edges over many further k-points): 13 s on 16 vCPUs (AMD EPYC)."]}}